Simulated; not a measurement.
{"formula": "CsCuRu2O8", "space_group": "R-3", "property": "relaxed structure and formation energy", "method": {"name": "r²SCAN+U (U = 3 eV on Cu)", "program": "dft", "known_error": "On oxides, oxysalts and halides of mono- and divalent Cu in our tests, each left out of the fit of its elements' energies, it missed measured formation enthalpies by 0.02 eV per atom on average. Its competing phases and elements may have used any of our builds. Put on one zero, their energies agreed within 0.13 meV per atom in nine of ten, but about one magnetic run in fifty ended in another state."}, "notes": ["A learned potential took the relaxation's first steps, and DFT finished it. No distortion of lower symmetry was looked for, except any that an order of spins or orbitals brings, so the crystal may be unstable against one.", "The hull is built from a list of measured and predicted phases of these elements, in the same method. Most of those were relaxed by a learned potential and then loosely by DFT, which in a few left the potential's cell as it was.", "The energies of the metals with a U, and of O₂, F₂ and Cl₂, each have a shift that is fitted to measured formation enthalpies.", "The states at the Fermi level are averaged over about 0.1 eV.", "A label such as O1 counts that element's sites, in the structure's order.", "The formation energy is relative to bcc Cs, Cu's fitted energy, hcp Ru and O₂'s fitted energy.", "Our list of phases has no other structure of this formula, so none was compared.", "The calculation leaves out spin–orbit coupling, which is strong on Ru, and can change or remove the moments, and with them the order and any gap.", "r²SCAN+U can choose the wrong magnetic order, or give one to a crystal that really has none."], "caution": "Some of these results are doubtful; see the notes after them.", "values": {"formation_energy_eV_per_atom": -1.072, "energy_above_hull_meV_per_atom": 62, "band_gap_eV": 0.0, "states_at_fermi_level_per_eV_per_atom": 0.34, "unenhanced_sommerfeld_coefficient_mJ_per_K2_per_mol_of_atoms": 0.79, "density_g_per_cm3": 4.3, "volume_Å3_per_atom": 16.95, "magnetic_order": "ferrimagnetic", "kind_of_order_is_decided_in_this_method": false, "net_moment_μB_per_formula_unit": 2.0, "dimensions_of_bonding": 3, "is_polar": false, "nearest_neighbours_Å": {"Ru–O": 1.73, "Cu–O": 2.05, "Cs–O": 3.12}, "neighbours": {"Cs": "12 O (6 at 3.12 and 6 at 3.72 Å)", "Cu": "6 O at 2.05 Å [CuO₆ octahedron]", "Ru": "4 O (1 at 1.73 and 3 at 1.75 Å) [RuO₄ tetrahedron]", "O1": "1 Ru at 1.73 Å and 3 Cs at 3.12 Å", "O2": "1 Ru at 1.75 Å, 1 Cu at 2.05 Å (Ru–O–Cu 130°) and 1 Cs at 3.72 Å"}, "shortest_distances_of_other_pairs_Å": {"Cu–Ru": 3.44}, "lowest_mixture_of_other_formulas": [{"formula": "CsRuO4", "space_group": "Pnma", "share_of_atoms": 0.5, "formation_energy_eV_per_atom": -1.333, "structure_is_by_analogy": true}, {"formula": "Ru2O5", "space_group": "C2/c", "share_of_atoms": 0.292, "formation_energy_eV_per_atom": -1.136, "structure_is_from": "Alexandria"}, {"formula": "CuO", "space_group": "C2/c", "share_of_atoms": 0.167, "formation_energy_eV_per_atom": -0.813, "structure_is_from": "the Materials Project"}, {"formula": "O2", "share_of_atoms": 0.042}], "energy_above_that_mixture_meV_per_atom": 62}, "structure": {"cell": {"a": 5.15, "c": 26.564}, "sites": [["Cs", "3a", 0, 0, 0], ["Cu", "3b", 0, 0, 0.5], ["Ru", "6c", 0, 0, 0.2321], ["O", "6c", 0, 0, 0.2974], ["O", "18f", -0.002, 0.3537, 0.122]], "relaxed_in": "r²SCAN+U (U = 3 eV on Cu)", "before_relaxation": {"source": "a calculated one from the Alexandria database", "space_group": "R-3", "cell": {"a": 5.246, "c": 27.384}, "sites": [["Cs", "3a", 0, 0, 0], ["Cu", "3b", 0, 0, 0.5], ["Ru", "6c", 0, 0, 0.2317], ["O", "6c", 0, 0, 0.2961], ["O", "18f", 0.0009, 0.3651, 0.1229]]}}, "notes_on_the_results": {"notes": ["Through its 6 O, Cu shares corners with 6 Ru. Through its 4 O, Ru shares corners with 3 Cu. That count leaves out Cs.", "The magnetic order is undecided, since the lowest states are too close to rank with confidence.", "Occupations of the d shells' natural orbitals, out of 1 for each spin, with U = 3 eV on Cu: Cu, majority 0.99 × 3, 0.95 × 2 and minority 0.99 × 3, 0.79 × 2.", "The electrons with a U may settle in several states, and this is the lowest that a search found in this cell.", "The crystal comes out as a metal with its U, which suits insulators: a U favours moments, and an order of charges or orbitals that would open a gap can be missed."]}, "run_times": {"relaxation_and_ground_state": ["The learned potential PET-MAD, first guess at the structure, which DFT may not use (12 atoms): 13 s on 4 vCPUs (AMD EPYC).", "r²SCAN+U single point (12 atoms, 49 k-points, spin-polarised): 30 s on 4 vCPUs (Intel Xeon).", "r²SCAN+U search for the lowest filling of the orbitals, 2 runs (12 atoms, 16 k-points, spin-polarised, light settings): 9 to 12 s each on 4 vCPUs (Intel Xeon).", "r²SCAN+U single point, 16 runs (12 atoms): from 7 s (108 k-points, light settings) to 40 s (108 k-points, spin-polarised, light settings) on 4 vCPUs (Intel Xeon), summing to 5.6 min.", "r²SCAN+U single point, 9 runs (spin-polarised): from 8 s (24 atoms, 64 k-points, light settings) to 33 s (24 atoms, 256 k-points) on 16 vCPUs (Intel Xeon), summing to 3.0 min.", "r²SCAN+U relaxation (12 atoms, 242 k-points, spin-polarised, 7 steps): 23 s on 16 vCPUs (Intel Xeon).", "r²SCAN+U single point with band energies, 2 runs (12 atoms, 512 k-points, spin-polarised): 41 s (bands at 246 k-points) and 51 s (bands at 132 k-points) on 16 vCPUs (Intel Xeon).", "Together these used 1.8 vCPU-hours."]}}